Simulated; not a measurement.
{"material": "amorphous Y₀.₇Si₀.₃O₁.₆₅ on monolayer MoS₂", "family": "amorphous insulators on monolayer channels", "design": {"channel": "MoS2", "host": "Y", "guest": "Si", "share": 0.3, "nitrogen": 0}, "what": "one periodic stack of amorphous Y₀.₇Si₀.₃O₁.₆₅ and monolayer MoS₂, with two interfaces", "formula": "Mo12Y30H8O75S24Si13", "method": "A stack is periodic, with one perfect trigonal prismatic sheet of 12 formula units between the two faces of a film of the insulator. The film was melted and quenched alone by the learned potential PET-MAD, with every mass set to 25 u, and four hydrogens on each face, which extra anions balance (two H₂O in an oxide). Restraints kept it within 21 Å, the anions apart, and each hydrogen on an anion near its face. That potential, with D3's dispersion, laid the sheet on the film and set the stack's height. Then r²SCAN+rVV10 relaxed its atoms for up to about eight steps at Γ, and r²SCAN at one other k-point lined up the sheet and the film's middle by the potentials at their atoms. The insulator's edges are medians over 6 cells of the glass alone, which PET-MAD quenched and r²SCAN relaxed. They are from PBE0 with 1/ε∞ of exact exchange, in one snapshot of PET-MAD's zero-point and 300 K vibrations. The sheet is cut from the 2H crystal, as r²SCAN+rVV10 relaxes that. Its edges are the free sheet's in HSE06, each moved as spin–orbit coupling moves r²SCAN's. The code is our DFT code, but for the crystal, the spin–orbit shifts and the glass's ε∞, which are VASP's.", "check_against_measurements": {"summary": "This method failed its check, against 20 barriers for holes by photoemission on MoS₂ and WS₂ of one or more layers. A change of insulator was 1.31 eV off (root mean square), where 0.5 was allowed and predicting no change gives 1.28. The values were 1.0 eV off, and the worst, one each of TiO₂ and ZnO, 2.5 eV. Three changes of channel on silica were 0.95 eV off, against 0.57. Six conduction edges by internal photoemission were from 0.4 eV too low to 1.4 eV too high. These figures are from before hydrogen was tethered to the anions in the melt. The channel's gap, which the barrier for electrons subtracts, is unchecked, as are the density, the permittivity and the bonds.", "properties": {}}, "caveats": ["The barriers rest on the dipoles of the film's faces, which the potential and the assumed amount of hydrogen set, and the standard errors leave that out. The potential feels no long-range field, and nothing keeps a film unpolarised. So a stack's barriers are for the film's middle, between faces whose own can differ by 2 eV. An insulator that is grown on a sheet may meet it quite differently, and its screening of the sheet's gap isn't included.", "A stack has a gap if r²SCAN gives it over 0.3 eV at its one k-point. The others are averaged in, and the mean is unsound if they are the majority.", "By our own rule, a cell is partly crystallised if its cations' strongest Bragg peak is over half a perfect crystal's. Glassy ones have 0.15 to 0.4 of it, and some lie between.", "The hybrid's gaps of these glasses can miss those of real films by about 2 eV either way. Silica's is 9.9 eV against a measured 8.9 (Afanas'ev and Stesmans, 2000).", "The quick quench leaves defects in some films, such as molecules of water, or silicon with under four anions."], "this_stack": {"electron_barrier_ev": 3.055, "hole_barrier_ev": 1.407, "r2scan_gap_at_one_k_point_ev": 2.004}, "mean_of_all_stacks": {"electron_barrier_ev": 3.145, "hole_barrier_ev": 1.318, "percent_with_a_gap": 100.0}, "partly_crystallised": false, "strongest_bragg_peak_of_the_cations": 0.211, "closest_pair_across_without_hydrogen": {"atoms": "S–O", "angstrom": 2.91}, "hydrogens_on_no_anion": 0, "quench_ps": 14.1, "structure_from_learned_potential": {"lattice_angstrom": [[11.0, 0.0, 0.0], [-5.5, 9.526, 0.0], [0.0, 0.0, 26.229]], "sites_fractional": [["Mo", 0.168, 0.6871, 0.0681], ["S", 0.8362, 0.3541, 0.0087], ["S", 0.8346, 0.3548, 0.1272], ["Mo", 0.3346, 0.0194, 0.0681], ["S", 0.0015, 0.6871, 0.0085], ["S", 0.0008, 0.6899, 0.1263], ["Mo", 0.1692, 0.1878, 0.0693], ["S", 0.8349, 0.8546, 0.008], ["S", 0.8348, 0.8539, 0.1269], ["Mo", 0.3361, 0.5211, 0.0684], ["S", 0.0028, 0.1884, 0.0097], ["S", 0.0011, 0.1872, 0.1278], ["Mo", 0.5018, 0.8536, 0.0679], ["S", 0.1685, 0.5204, 0.0092], ["S", 0.1691, 0.5216, 0.1276], ["Mo", 0.5022, 0.3541, 0.068], ["S", 0.1701, 0.0232, 0.0097], ["S", 0.1673, 0.0191, 0.1277], ["Mo", 0.6687, 0.689, 0.0673], ["S", 0.3351, 0.3535, 0.0093], ["S", 0.3373, 0.355, 0.1283], ["Mo", 0.8348, 0.0202, 0.068], ["S", 0.5015, 0.6873, 0.0086], ["S", 0.5033, 0.6888, 0.1272], ["Mo", 0.669, 0.1866, 0.0676], ["S", 0.3348, 0.8534, 0.0088], ["S", 0.335, 0.8533, 0.1272], ["Mo", 0.8354, 0.5213, 0.0674], ["S", 0.5019, 0.1871, 0.0087], ["S", 0.5014, 0.1855, 0.1261], ["Mo", 0.001, 0.8547, 0.0673], ["S", 0.6685, 0.5212, 0.0083], ["S", 0.6699, 0.5237, 0.1262], ["Mo", 0.0024, 0.3546, 0.0686], ["S", 0.6685, 0.02, 0.0085], ["S", 0.6682, 0.0205, 0.1271], ["O", 0.8433, 0.0605, 0.4209], ["O", 0.5023, 0.4038, 0.8783], ["O", 0.5494, 0.1663, 0.6798], ["Si", 0.3451, 0.5865, 0.7047], ["Y", 0.0479, 0.2848, 0.74], ["Y", 0.7007, 0.0969, 0.6913], ["Y", 0.3067, 0.3121, 0.3944], ["O", 0.029, 0.5913, 0.2249], ["Y", 0.7911, 0.223, 0.4625], ["Y", 0.2862, 0.1046, 0.5637], ["O", 0.6932, 0.5927, 0.3759], ["O", 0.3393, 0.9241, 0.5549], ["Y", 0.1245, 0.6996, 0.6853], ["Y", 0.0718, 0.4675, 0.3942], ["O", 0.7424, 0.6799, 0.7416], ["Y", 0.7505, 0.8795, 0.4851], ["O", 0.6604, 0.9637, 0.626], ["O", 0.0507, 0.3199, 0.5887], ["O", 0.3875, 0.6154, 0.6439], ["O", 0.8521, 0.512, 0.309], ["Si", 0.6213, 0.6051, 0.4277], ["O", 0.1784, 0.9155, 0.3407], ["Y", 0.7899, 0.8743, 0.8029], ["Y", 0.9293, 0.7537, 0.5833], ["O", 0.3359, 0.1841, 0.6443], ["O", 0.7293, 0.6478, 0.4756], ["O", 0.9532, 0.7863, 0.2682], ["Si", 0.5768, 0.5506, 0.735], ["O", 0.6411, 0.6924, 0.8445], ["O", 0.6421, 0.1775, 0.2933], ["Y", 0.1333, 0.8835, 0.4224], ["O", 0.3655, 0.1766, 0.7461], ["O", 0.2595, 0.5147, 0.4414], ["Y", 0.647, 0.7104, 0.3192], ["O", 0.3332, 0.8687, 0.4326], ["O", 0.0704, 0.9949, 0.5853], ["Y", 0.8099, 0.5696, 0.2368], ["O", 0.9864, 0.89, 0.8306], ["O", 0.5397, 0.2332, 0.5639], ["Y", 0.9013, 0.5657, 0.4779], ["Si", 0.106, 0.9728, 0.8732], ["Y", 0.5791, 0.0386, 0.5602], ["O", 0.3182, 0.8694, 0.2663], ["O", 0.982, 0.4156, 0.4785], ["Si", 0.724, 0.1227, 0.8031], ["Y", 0.3895, 0.0703, 0.3072], ["Y", 0.7411, 0.0893, 0.3436], ["O", 0.0832, 0.7729, 0.513], ["O", 0.4967, 0.6411, 0.7341], ["O", 0.6692, 0.9821, 0.7668], ["O", 0.2658, 0.6596, 0.7289], ["O", 0.417, 0.534, 0.3323], ["Si", 0.0032, 0.0818, 0.4282], ["O", 0.2615, 0.4374, 0.2525], ["Y", 0.5949, 0.7411, 0.602], ["Y", 0.6796, 0.3993, 0.6267], ["O", 0.1079, 0.2296, 0.4559], ["Si", 0.9608, 0.3311, 0.6357], ["O", 0.2396, 0.6479, 0.5298], ["O", 0.2518, 0.0653, 0.841], ["O", 0.5369, 0.0772, 0.3798], ["O", 0.4845, 0.4579, 0.4445], ["O", 0.1979, 0.5876, 0.3243], ["Y", 0.3954, 0.7256, 0.4643], ["Y", 0.1608, 0.4005, 0.5133], ["O", 0.5621, 0.0656, 0.477], ["O", 0.7981, 0.0881, 0.5282], ["O", 0.1581, 0.347, 0.3475], ["O", 0.8385, 0.2457, 0.7658], ["Y", 0.3609, 0.3958, 0.6295], ["O", 0.2741, 0.9491, 0.6965], ["O", 0.1192, 0.8603, 0.9099], ["O", 0.5382, 0.4614, 0.7876], ["Si", 0.447, 0.0385, 0.4331], ["O", 0.5892, 0.7366, 0.4218], ["O", 0.5448, 0.8121, 0.5289], ["Y", 0.425, 0.3772, 0.2626], ["Si", 0.8575, 0.7297, 0.6947], ["O", 0.0312, 0.6518, 0.4062], ["O", 0.8003, 0.0699, 0.8473], ["O", 0.1224, 0.7277, 0.6048], ["Si", 0.5178, 0.5311, 0.844], ["Si", 0.385, 0.1167, 0.6909], ["O", 0.6255, 0.5885, 0.257], ["O", 0.7083, 0.377, 0.4517], ["O", 0.0344, 0.4577, 0.6755], ["O", 0.006, 0.7942, 0.7242], ["O", 0.5568, 0.4577, 0.6858], ["O", 0.8484, 0.2929, 0.3806], ["O", 0.8606, 0.6081, 0.6598], ["Y", 0.6939, 0.3794, 0.3614], ["Y", 0.9078, 0.0481, 0.5963], ["Y", 0.0921, 0.7064, 0.3007], ["Y", 0.0475, 0.9959, 0.2973], ["O", 0.7985, 0.525, 0.5549], ["Si", 0.203, 0.7653, 0.5501], ["Si", 0.257, 0.4826, 0.3099], ["O", 0.612, 0.1604, 0.8251], ["O", 0.9331, 0.1859, 0.6691], ["O", 0.2585, 0.141, 0.2683], ["Y", 0.4679, 0.2393, 0.823], ["O", 0.3628, 0.5211, 0.8397], ["O", 0.4633, 0.2968, 0.3398], ["O", 0.0895, 0.0791, 0.3786], ["O", 0.0065, 0.0802, 0.7574], ["O", 0.7965, 0.943, 0.3119], ["O", 0.9759, 0.9431, 0.4604], ["O", 0.262, 0.4135, 0.7076], ["O", 0.3444, 0.1057, 0.4403], ["O", 0.31, 0.3159, 0.5485], ["O", 0.0572, 0.0725, 0.9032], ["O", 0.6032, 0.3427, 0.2294], ["Y", 0.1436, 0.9975, 0.7617], ["O", 0.797, 0.2826, 0.6245], ["O", 0.7951, 0.8366, 0.5592], ["Y", 0.5724, 0.4165, 0.5166], ["O", 0.8296, 0.826, 0.6555], ["O", 0.5617, 0.5233, 0.5887], ["H", 0.5836, 0.2855, 0.1993], ["H", 0.35, 0.8412, 0.2369], ["H", 0.0477, 0.5147, 0.2228], ["H", 0.6607, 0.2387, 0.2639], ["H", 0.3686, 0.6037, 0.8247], ["H", 0.2112, 0.8827, 0.9211], ["H", 0.8465, 0.1191, 0.8779], ["H", 0.1183, 0.1348, 0.9291]]}, "structure_after_r2scan": {"lattice_angstrom": [[11.0, 0.0, 0.0], [-5.5, 9.526, 0.0], [0.0, 0.0, 26.229]], "sites_fractional": [["Mo", 0.1199, 0.6928, 0.0733], ["S", 0.7877, 0.3597, 0.0135], ["S", 0.7884, 0.3618, 0.1325], ["Mo", 0.2858, 0.0254, 0.0733], ["S", 0.9543, 0.6943, 0.0131], ["S", 0.9524, 0.6949, 0.1319], ["Mo", 0.1211, 0.194, 0.0742], ["S", 0.7868, 0.8613, 0.0134], ["S", 0.787, 0.8599, 0.1329], ["Mo", 0.2883, 0.5269, 0.0733], ["S", 0.9545, 0.1934, 0.0141], ["S", 0.954, 0.1939, 0.1334], ["Mo", 0.454, 0.8598, 0.0738], ["S", 0.1211, 0.5267, 0.0137], ["S", 0.1221, 0.5267, 0.1324], ["Mo", 0.4542, 0.3598, 0.0725], ["S", 0.1206, 0.0291, 0.0146], ["S", 0.1194, 0.0257, 0.1333], ["Mo", 0.6207, 0.694, 0.073], ["S", 0.2867, 0.3595, 0.0136], ["S", 0.2898, 0.3608, 0.133], ["Mo", 0.7872, 0.0271, 0.0737], ["S", 0.454, 0.694, 0.0137], ["S", 0.4545, 0.6931, 0.1332], ["Mo", 0.6206, 0.1933, 0.0731], ["S", 0.2876, 0.8592, 0.0142], ["S", 0.2861, 0.8588, 0.1331], ["Mo", 0.7872, 0.5274, 0.0723], ["S", 0.4531, 0.1917, 0.0133], ["S", 0.4521, 0.1918, 0.1317], ["Mo", 0.9531, 0.8609, 0.0727], ["S", 0.6204, 0.5273, 0.0129], ["S", 0.6207, 0.527, 0.1318], ["Mo", 0.9548, 0.3604, 0.0733], ["S", 0.6205, 0.0263, 0.014], ["S", 0.6205, 0.0272, 0.1333], ["O", 0.853, 0.0616, 0.4225], ["O", 0.537, 0.3894, 0.8728], ["O", 0.5404, 0.1029, 0.664], ["Si", 0.3516, 0.565, 0.7004], ["Y", 0.0571, 0.2685, 0.7362], ["Y", 0.7068, 0.0695, 0.6908], ["Y", 0.3076, 0.3416, 0.3918], ["O", 0.0391, 0.6234, 0.2283], ["Y", 0.8064, 0.2246, 0.4667], ["Y", 0.3033, 0.1043, 0.5496], ["O", 0.7061, 0.588, 0.3731], ["O", 0.3613, 0.9234, 0.5561], ["Y", 0.132, 0.6815, 0.6827], ["Y", 0.0691, 0.4673, 0.3911], ["O", 0.7529, 0.6835, 0.7323], ["Y", 0.7642, 0.8788, 0.4848], ["O", 0.6733, 0.9448, 0.6249], ["O", 0.0593, 0.3144, 0.5865], ["O", 0.3962, 0.5968, 0.6401], ["O", 0.8541, 0.4956, 0.3109], ["Si", 0.6371, 0.6136, 0.4229], ["O", 0.1853, 0.9317, 0.3453], ["Y", 0.8153, 0.8633, 0.7996], ["Y", 0.9601, 0.7655, 0.5818], ["O", 0.3472, 0.1654, 0.6371], ["O", 0.7439, 0.6527, 0.4714], ["O", 0.9309, 0.7846, 0.2849], ["Si", 0.5942, 0.5407, 0.7295], ["O", 0.6725, 0.679, 0.841], ["O", 0.6391, 0.1654, 0.2966], ["Y", 0.1515, 0.8889, 0.4268], ["O", 0.3944, 0.1524, 0.738], ["O", 0.2624, 0.5075, 0.4346], ["Y", 0.7257, 0.7401, 0.3138], ["O", 0.3529, 0.8724, 0.4308], ["O", 0.0904, 0.001, 0.5732], ["Y", 0.8074, 0.5448, 0.2401], ["O", 0.0127, 0.8963, 0.8327], ["O", 0.562, 0.2442, 0.5602], ["Y", 0.9117, 0.5718, 0.4755], ["Si", 0.1361, 0.9981, 0.871], ["Y", 0.5997, 0.0589, 0.5683], ["O", 0.3077, 0.8745, 0.2703], ["O", 0.9951, 0.4253, 0.4775], ["Si", 0.7403, 0.1015, 0.8025], ["Y", 0.394, 0.0799, 0.3102], ["Y", 0.7473, 0.0892, 0.3477], ["O", 0.1081, 0.7776, 0.5108], ["O", 0.4991, 0.6148, 0.7316], ["O", 0.6844, 0.9601, 0.7665], ["O", 0.2738, 0.6392, 0.725], ["O", 0.4031, 0.5178, 0.3325], ["Si", 0.0155, 0.0895, 0.4293], ["O", 0.2701, 0.4544, 0.2482], ["Y", 0.5932, 0.7275, 0.5933], ["Y", 0.7085, 0.414, 0.6191], ["O", 0.1082, 0.234, 0.4599], ["Si", 0.9639, 0.3174, 0.6329], ["O", 0.262, 0.6505, 0.5244], ["O", 0.2762, 0.0701, 0.835], ["O", 0.5442, 0.1034, 0.3868], ["O", 0.4956, 0.473, 0.4418], ["O", 0.2005, 0.5969, 0.3226], ["Y", 0.4107, 0.7188, 0.4553], ["Y", 0.1746, 0.4092, 0.5132], ["O", 0.5811, 0.0578, 0.4815], ["O", 0.807, 0.0809, 0.5306], ["O", 0.1417, 0.3481, 0.3404], ["O", 0.8492, 0.2251, 0.7644], ["Y", 0.3778, 0.3786, 0.6257], ["O", 0.2643, 0.925, 0.6893], ["O", 0.1593, 0.9178, 0.9193], ["O", 0.569, 0.4533, 0.7823], ["Si", 0.4626, 0.0406, 0.4409], ["O", 0.6154, 0.7501, 0.4137], ["O", 0.5528, 0.7773, 0.5197], ["Y", 0.4323, 0.3911, 0.2667], ["Si", 0.8894, 0.7358, 0.6939], ["O", 0.0435, 0.6621, 0.4029], ["O", 0.8208, 0.0532, 0.8462], ["O", 0.1401, 0.7152, 0.6016], ["Si", 0.5501, 0.5179, 0.84], ["Si", 0.3901, 0.0865, 0.6806], ["O", 0.6392, 0.5908, 0.2559], ["O", 0.7173, 0.3779, 0.4534], ["O", 0.0321, 0.4411, 0.6741], ["O", 0.0161, 0.7681, 0.7329], ["O", 0.5756, 0.4433, 0.6819], ["O", 0.8496, 0.289, 0.3839], ["O", 0.8848, 0.615, 0.6565], ["Y", 0.688, 0.3668, 0.3656], ["Y", 0.9231, 0.0397, 0.5948], ["Y", 0.0905, 0.717, 0.3092], ["Y", 0.062, 0.0196, 0.3019], ["O", 0.8218, 0.5381, 0.5522], ["Si", 0.2261, 0.7653, 0.5481], ["Si", 0.2525, 0.4875, 0.3062], ["O", 0.6251, 0.1348, 0.8241], ["O", 0.9373, 0.1731, 0.6662], ["O", 0.268, 0.1538, 0.2691], ["Y", 0.4947, 0.2271, 0.8158], ["O", 0.3941, 0.506, 0.839], ["O", 0.4645, 0.3001, 0.3426], ["O", 0.1103, 0.1075, 0.3798], ["O", 0.0231, 0.0666, 0.7542], ["O", 0.8313, 0.9736, 0.3115], ["O", 0.9914, 0.9465, 0.4575], ["O", 0.2675, 0.3917, 0.7021], ["O", 0.3551, 0.095, 0.4605], ["O", 0.3315, 0.3228, 0.5437], ["O", 0.0953, 0.1121, 0.8941], ["O", 0.5994, 0.3324, 0.2334], ["Y", 0.1638, 0.9861, 0.7575], ["O", 0.8002, 0.268, 0.6195], ["O", 0.8061, 0.827, 0.5604], ["Y", 0.5815, 0.4221, 0.5121], ["O", 0.906, 0.8591, 0.6571], ["O", 0.58, 0.5187, 0.587], ["H", 0.5674, 0.2683, 0.2051], ["H", 0.3274, 0.8346, 0.2412], ["H", 0.0826, 0.5662, 0.2262], ["H", 0.6606, 0.2243, 0.2665], ["H", 0.3961, 0.5854, 0.8227], ["H", 0.2071, 0.8665, 0.9127], ["H", 0.8946, 0.1112, 0.8698], ["H", 0.1643, 0.1839, 0.916]]}, "definitions": "The barrier for holes is the channel's valence edge less the insulator's, and that for electrons is the insulator's conduction edge less the channel's. By our own rule, the glass's valence edge passes over one filled level for every 20 anions, which in oxides usually puts it 0.2 to 0.7 eV under the highest, and with nitrogen can put it further. Its conduction edge passes over up to as many empty levels that are spread over fewer than ten atoms.", "run_times": ["r²SCAN and HSE06 on the channel in our DFT code, 2 runs (3 to 12 atoms): 8 to 30 s each on 16 vCPUs (AMD EPYC, Intel Xeon).", "melt, quench and vibrations of the glass with PET-MAD, 6 runs (106 atoms): 1,943 to 2,225 s each on 4 vCPUs (AMD EPYC).", "r²SCAN relaxation of the glass in our DFT code, 6 runs (106 atoms): 108 to 1,017 s each on 16 vCPUs (AMD EPYC, Intel Xeon).", "levels of the glass in our DFT code, once with HSE06 and twice with dielectric-dependent PBE0, 6 runs (106 atoms): 289 to 596 s each on 16 vCPUs (AMD EPYC, Intel Xeon).", "melt and quench of the film with PET-MAD, 16 runs (126 atoms): 1,366 to 2,150 s each on 4 vCPUs (AMD EPYC).", "relaxation of the sheet on the film with PET-MAD and D3, 16 runs (162 atoms): 492 to 650 s each on 4 vCPUs (AMD EPYC).", "r²SCAN+rVV10 relaxation of the stack in our DFT code, 16 runs (162 atoms): 65 to 199 s each on 16 vCPUs (AMD EPYC, Intel Xeon)."]}